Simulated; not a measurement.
{"formula": "MgPd3In2", "space_group": "P-3m1", "property": "optical response and colour of a metal", "method": {"name": "r²SCAN", "program": "dft", "known_error": "In our tests on 21 metals, its reflectance near 633 nm missed the measured one by 4 percentage points in the median, but by 19 to 28 in copper, TiN and AuAl₂, and in an earlier test by 38 in VN."}, "notes": ["The spectrum is that of independent particles, without local fields or spin–orbit coupling. The free electrons' damping isn't calculated, but taken as 0.1 eV. The transitions between bands are smeared by 0.1 eV, and their lifetimes, which would smooth peaks and dips, are left out.", "A reflectance is a flat surface's at normal incidence, and the colour is that of its mirror reflection in daylight. They and ε are means over polarisations. The film is free-standing and has that mean ε, and the sunlight is AM1.5G. The sphere is far smaller than the wavelength, and a value for a range is a mean over photon energy. The dip is the lowest clear local minimum from 390 to 750 nm, and its place is only rough.", "The lowest plasmon is taken as the first energy at which ε₁ rises through zero with an ε₂ under 2, or under 5 if that zero is sharp. The strongest peak of energy loss can lie far higher. Over 8 eV ε₁ often grazes zero, so the plasmon can be many eV wide, and another zero could have counted. Its energy hasn't been tested against measurement."], "caution": "The crystal's structure or ground state is in some doubt; see the notes after the results.", "structure": {"cell": {"a": 4.573, "c": 5.596}, "sites": [["Mg", "1a", 0, 0, 0], ["Pd", "1b", 0, 0, 0.5], ["Pd", "2d", "1/3", "2/3", 0.1709], ["In", "2d", "1/3", "2/3", 0.6762]], "relaxed_in": "r²SCAN", "starting_structure": "a guess, made by putting other elements into another crystal's structure, and relaxing or resizing it with learned potentials"}, "values": {"unscreened_plasma_energy_of_free_electrons_eV": 7.6, "polarisation_of_plasmon_and_onset": "none, as they are those of the mean ε", "lowest_plasmon_eV": 11.59, "interband_onset_eV": null, "reflectance_percent": {"450 nm": 31, "550 nm": 49, "633 nm": 78, "650 nm": 82}, "permittivity_at_633_nm": {"ε1": -7.3, "ε2": 3.0}, "dip_in_reflectance": {"wavelength_nm": 480, "reflectance_percent": 26}, "interband_ε2": {"0.5 eV": 42, "0.75 eV": 10, "1 eV": 4.2, "1.25 eV": 2.2, "1.5 eV": 1.4, "2 eV": 2.4, "3 eV": 8.7, "5 eV": 6.0}, "plasmonic_quality_−ε1/ε2_at_633_nm": 2.5, "colour_CIELAB": {"L*": 77, "a*": 19, "b*": 25, "C*": 32}, "sunlight_absorbed_by_an_opaque_piece_percent": 26, "daylight_through_a_10_nm_film_percent": 65, "width_of_hyperbolic_range_eV": 0.0, "absorption_of_a_small_sphere_in_water_um2_per_um3": {"400 to 700 nm": 35, "700 to 1350 nm": 1.5}, "mean_interband_ε2_from_800_to_2500_nm": 8.1}, "ground_state": {"method": "r²SCAN", "program": "dft", "energy_above_hull_meV_per_atom": 0, "magnetic_order": "none"}, "notes_on_the_results": {"notes": ["The mean ε₁ first rises through zero at 2.45 eV, but with an ε₂ of 4.2 that is too damped to count as a plasmon. With such a loss a zero counts only if its width is under a fifth of its energy, and this one's width is 0.65 eV. The lowest zero that is sharp, or has little loss, is the plasmon at 11.59 eV.", "Up to 8 eV, the mean ε₂ of the transitions between bands has a local peak of 9.3 at 3.2 eV. It is already over 1 at 0.3 eV, the lowest energy that is looked at, so no onset is given. A clear window, in which it stays under 1 just above the plasmon, is looked for only where the plasmon lies under 5 eV.", "Between 0.5 and 5 eV, a small sphere of it in water absorbs with its most prominent peak at 2.20 eV, where its cross-section for each volume is 67 μm² per μm³ and ε is −3.6 + 3.5i for the polarisation that absorbs most. The sphere's plasmon needs ε₁ near −3.5 and a small ε₂.", "From 6.01 eV to 6.49 eV, ε₁ is negative for one polarisation and positive for another, and that is the widest of several such stretches. But to count as hyperbolic it has to be larger in size than ε₂ in both, and no such range is 0.05 eV wide. Within that stretch it comes nearest at 6.28 eV, where ε is 0.10 + 4.5i across c and −0.11 + 4.7i along c.", "The remaining notes are on the crystal's structure and ground state.", "Learned potentials relaxed some other structures of this formula and put them higher, and DFT didn't calculate them, so one may still be lower."]}, "run_times": {"this_property": ["r²SCAN single point with independent-particle optics (6 atoms, 800 k-points, 46 empty bands, k·p interpolation between the k-points): 24 min on 4 vCPUs (AMD EPYC)."]}}